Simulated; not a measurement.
{"formula": "LiSbF6", "space_group": "R-3", "property": "point defect", "of": {"defect": "interstitial H"}, "method": {"name": "HSE06 supercell at one k-point, with the atoms held where r²SCAN left them after a search in PBEsol, and corrected for its size", "program": "VASP 6.6.1, with our DFT code for the band gap and the permittivities, and pydefect 0.10.1 for the correction", "known_error": "Hydrogen's levels were 0.09 eV from measured ones on average in eight semiconductors, though in wide gaps it came out deep where a shallow state is also seen."}, "notes": ["Charges from +1 to −1 were calculated, in a supercell of 64 atoms whose images lie 10.2 Å apart. There, at one mean-value k-point, away from Γ, VASP relaxed ten defect structures with PBEsol, and then, with r²SCAN, the best at each charge that the defect held. A relaxation stops, often at its first step in the second functional, once it is predicted to gain under 4 meV more in the first or 8 meV in the second, and that gain is counted. One that runs out of steps may have up to 50 meV left. The size correction (after Kumagai and Oba) uses a static permittivity of 4.7 to 5.2 by axis.", "VASP then ran HSE06 on four of the defect's structures and on the perfect cell, with the atoms held. Those are the states that were stable in r²SCAN or might become so, and the hybrid hasn't tested any other charge. The valence-band top is the perfect cell's highest level, moved by r²SCAN's step from its k-point to the true top, and the gap of 7.8 eV is HSE06's by our DFT code. These values leave out spin–orbit coupling, which hardly changes the ground state's gap.", "Only its likeliest places were calculated, so a lower one may have been missed. Only the nearest neighbours are listed, so longer bonds may be left out.", "The remaining notes are on the crystal's structure and ground state.", "The gap of a halide in r²SCAN is typically 25 to 35% too narrow, by our tests."], "caution": "Some of these results are doubtful; see the notes after them.", "structure": {"cell": {"a": 5.09, "c": 13.609}, "sites": [["Li", "3a", 0, 0, 0], ["Sb", "3b", 0, 0, 0.5], ["F", "18f", 0.0113, 0.3856, 0.2471]], "relaxed_in": "r²SCAN", "starting_structure": "a calculated one from the Materials Project"}, "values": {"host_band_gap_eV": 7.76, "stable_charges": [1, 0, -1], "transition_levels": [{"charges": "+1/0", "above_valence_band_eV": 5.94, "below_conduction_band_eV": 1.83}, {"charges": "0/-1", "above_valence_band_eV": 6.29, "below_conduction_band_eV": 1.47}]}, "ground_state": {"method": "r²SCAN", "program": "our DFT code", "energy_above_hull_meV_per_atom": 0, "magnetic_order": "none"}, "notes_on_the_results": {"notes": ["As the Fermi level rises through the gap, the defect's charge goes from +1 to 0, then −1. (+1/0) lies 5.94 eV above the valence-band top and 1.83 eV below the conduction-band bottom. (0/−1) lies 6.29 eV above the valence-band top and 1.47 eV below the conduction-band bottom.", "Counting from the valence-band top, the study from r²SCAN's energies, in the same gap, has (+1/0) at 5.88 eV; (0/−1) at 6.33 eV.", "At a charge of +1, it has 2 F at 1.14 to 1.18 Å. At a charge of 0, with one unpaired electron and 39% of the atoms' spin on one Sb, it has 1 F at 0.98 Å. At a charge of −1, it has 1 F at 0.97 Å, and one F atom has moved 0.8 Å off its site.", "In r²SCAN the lowest state at a charge of −1 came from the proton's own structure, and lies 0.52 eV below the best from the other starting structures.", "In the study in r²SCAN, the last electron at a charge of −1 is bound hardly more deeply, if at all, than one that traps itself in the perfect crystal, which gains 1.34 eV with its self-interaction avoided. So it may belong or pass to the host, and that charge may not be stable. HSE06 often makes so wide a gap too narrow, by a few tenths of an eV or, in the widest, by over 2 eV, so levels may lie further from one edge or both than is given, and one just inside the true gap may be missed.", "The remaining notes are on the crystal's structure and ground state.", "Learned potentials relaxed some other structures of this formula and put them higher, and DFT didn't calculate them, so one may still be lower."]}, "run_times": {"this_property": ["Our DFT code, r²SCAN single point (8 atoms, 98 k-points): 5 s on 4 vCPUs (AMD EPYC).", "Our DFT code, HSE06 single point with band energies (8 atoms, 4×4×4 k-mesh, bands at 1 k-point): 11 s on 16 vCPUs (AMD EPYC).", "Our DFT code, r²SCAN single point with band energies (8 atoms, 6×6×6 k-mesh, bands at 4 k-points): 4 s on 4 vCPUs (AMD EPYC).", "Our DFT code, r²SCAN DFPT Γ-point phonons, permittivity and Born charges with their ground state (8 atoms, 98 k-points, further k-points of its own for the field's response): 11 s on 16 vCPUs (AMD EPYC).", "pydefect, finite-size charge corrections, 14 runs: 2 to 3 s each on 4 vCPUs (AMD EPYC), summing to 30 s.", "Its runs, timed or not, include those on the perfect crystal, and the semilocal search for the defect's structures."]}}